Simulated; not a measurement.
{"formula": "CsMgAsO4·6H2O", "space_group": "F-43m", "property": "Seebeck coefficient against doping and temperature", "of": {"carriers": "holes"}, "method": {"name": "Boltzmann equation at a constant relaxation time, on HSE06's bands with spin–orbit coupling, as our own script fitted them to its levels and r²SCAN's", "program": "The DFT code and BoltzTraP2 26.3.1", "known_error": "In our only tests with gaps over 1 eV in r²SCAN, on three oxides and TiCoSb, whose gaps reach 2.2 eV, it fell short of all 14 measured coefficients, typically by a third."}, "notes": ["BoltzTraP2 interpolated the bands from 28 k-points that symmetry leaves distinct, and misses further points near the edges by about 1 meV.", "Each mass is that of one parabolic band with as many holes and the same conductivity or Seebeck coefficient.", "While one sign of carrier conducts, the coefficient depends on how the relaxation time changes with energy, and not on its length. The second set of values has scattering in proportion to the density of states, which in doped crystals missed measurements by more, nearly always falling short, and sometimes had the wrong sign.", "Doping only moves the Fermi level in the static crystal's bands, which is crude at 10²¹ per cm³. Phonon drag and polarons are left out, and whether the crystal can be so doped or so heated isn't calculated.", "The remaining notes are on the crystal's structure and ground state.", "The gap in r²SCAN is typically 20 to 30% too narrow, by our tests."], "caution": "Some of these results are doubtful; see the notes after them.", "structure": {"cell": {"a": 10.169}, "sites": [["Cs", "4a", 0, 0, 0], ["Mg", "4c", 0.25, 0.25, 0.25], ["H", "48h", 0.1938, 0.1938, 0.5102], ["As", "4b", 0.5, 0.5, 0.5], ["O", "16e", 0.5961, 0.5961, 0.5961], ["O", "24g", 0.0462, 0.25, 0.25]], "relaxed_in": "r²SCAN", "starting_structure": "a measured one from the Crystallography Open Database"}, "values": {"net_doping_per_cm3": [1e+18, 1e+19, 1e+20, 1e+21], "seebeck_coefficient_microvolt_per_K": {"300 K": [777, 578, 380, 184], "600 K": [823, 625, 426, 226], "900 K": [841, 642, 444, 243]}, "seebeck_coefficient_with_scattering_by_density_of_states_microvolt_per_K": {"300 K": [747, 549, 352, 166], "600 K": [811, 612, 414, 216], "900 K": [832, 634, 435, 235]}, "conductivity_over_relaxation_time_1e18_per_ohm_m_s": {"300 K": [0.0052, 0.052, 0.51, 4.8], "600 K": [0.0036, 0.036, 0.36, 3.4], "900 K": [0.0027, 0.027, 0.27, 2.6]}, "fermi_level_below_the_valence_band_top_eV": {"300 K": [-0.18, -0.12, -0.06, 0.01], "600 K": [-0.41, -0.29, -0.17, -0.04], "900 K": [-0.65, -0.47, -0.29, -0.11]}, "conductivity_mass_in_electron_masses": {"300 K": [5.4, 5.4, 5.5, 5.9], "600 K": [7.8, 7.8, 7.8, 8.3], "900 K": [10, 10, 10, 11]}, "seebeck_mass_in_electron_masses": {"300 K": [9.0, 9.0, 8.9, 8.3], "600 K": [6.4, 6.4, 6.4, 6.0], "900 K": [4.9, 4.9, 4.9, 4.6]}, "highest_power_factor_over_relaxation_time_1e10_W_per_m_K2_s": {"300 K": 16, "600 K": 17, "900 K": 15}, "doping_at_that_power_factor_per_cm3": {"300 K": 1e+21, "600 K": 1e+21, "900 K": 1e+21}, "seebeck_coefficient_at_that_power_factor_microvolt_per_K": {"300 K": 184, "600 K": 226, "900 K": 243}, "gap_of_these_bands_eV": 6.16}, "ground_state": {"method": "r²SCAN", "program": "dft", "energy_above_hull_meV_per_atom": 0, "magnetic_order": "none"}, "notes_on_the_results": {"notes": ["The holes are so heavy that they may hop rather than move in bands, which the calculation assumes.", "The bands are r²SCAN's, corrected by a fit to HSE06's own levels at 29 k-points. Near the edges the fit misses a point that is left out of it by about 2 meV, on average.", "The bands have a gap of 6.16 eV, against a gap of 4.98 eV in r²SCAN with spin–orbit coupling.", "Within 0.3 eV of their top, the valence bands have maxima at L (4 valleys) and at Γ (one valley, shared by 2 bands, 0.03 eV lower). Valleys with a barrier of under 15 meV between them count as one.", "The highest power factor is sought among the dopings of 10¹⁷ to 10²¹ per cm³ that give the coefficient the carriers' own sign, and leave the Fermi level within 0.5 eV of the gap. At 300, 600 and 900 K it is still rising at one of those limits."]}, "run_times": {"this_property": ["r²SCAN+SOC single point with band energies, 4 runs (25 atoms, 4×4×4 k-mesh): from 9 s (bands at 3 k-points) to 21 s (bands at 42 k-points) on 16 vCPUs (AMD EPYC), summing to 57 s.", "Gaussian-process model of a hybrid's correction to the bands, 3 runs: 1 to 2 s each on 4 vCPUs, summing to 4 s.", "HSE06+SOC single point with band energies, 2 runs (25 atoms, 16 k-points, light settings): 82 s (bands at 8 k-points) and 2.4 min (bands at 18 k-points) on 16 vCPUs (AMD EPYC).", "BoltzTraP2, band interpolation and Boltzmann transport (25 atoms, 24 bands, 28 irreducible k-points): 10 s on 4 vCPUs (AMD EPYC).", "BoltzTraP2, band interpolation and search for valleys (25 atoms, 24 bands, 28 irreducible k-points): 3 s on 4 vCPUs (AMD EPYC).", "Together these used 77 vCPU-minutes."]}}